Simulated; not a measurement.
{"formula": "CsFe2AuBr8", "space_group": "C2/m", "property": "band gap", "method": {"name": "HSE06, without phonons or spin–orbit coupling, but for the values that name the coupling", "program": "dft", "known_error": "In our tests on 44 magnetic insulators of 3d metals, HSE06 missed the measured gap, mostly an edge of absorption, by 0.7 eV on average, and was usually too wide."}, "notes": ["Whether the gap is direct is judged in the zone of the magnetic cell, which is twice as large as the crystal's primitive cell and folds its bands.", "That is with the moments along c, and is only an estimate, since a magnet's band edges may be other states in the two methods.", "The remaining notes are on the crystal's structure and ground state.", "r²SCAN+U+rVV10 can choose the wrong magnetic order, or give one to a crystal that really has none."], "structure": {"cell": {"a": 10.229, "b": 8.647, "c": 9.82, "beta": 107.84}, "sites": [["Cs", "2a", 0, 0, 0], ["Fe", "4i", 0.4073, 0, 0.7154], ["Au", "2c", 0, 0, 0.5], ["Br", "4i", 0.2342, 0, 0.4809], ["Br", "4i", 0.3123, 0, 0.9028], ["Br", "8j", 0.0469, 0.2829, 0.727]], "relaxed_in": "r²SCAN+U+rVV10 (U = 2.5 eV on Fe)", "starting_structure": "a calculated one from the Alexandria database"}, "values": {"band_gap_eV": 2.15, "gap_type": "indirect, but nearly direct", "least_direct_gap_eV": 2.17, "band_gap_with_spin_orbit_eV": 2.05, "sizes_of_the_largest_moments_within_atomic_spheres_μB": {"Fe": 3.9, "Br": 0.14}}, "ground_state": {"method": "r²SCAN+U+rVV10", "program": "dft", "energy_above_hull_meV_per_atom": 103, "band_gap_eV": 1.36, "band_gap_with_spin_orbit_eV": 1.26, "magnetic_order": "antiferromagnetic"}, "notes_on_the_results": {"notes": ["The gap with spin–orbit coupling is HSE06's, less the 0.10 eV that the coupling takes from the gap in r²SCAN+U+rVV10 on this structure."]}, "run_times": {"this_property": ["HSE06 single point with band energies (24 atoms, 12 k-points, bands at 7 k-points, spin-polarised): 62 s on 32 vCPUs (Intel Xeon)."]}}